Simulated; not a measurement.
{"series": "A metal's adatom takes a ligand from the terrace and desorbs (the metal and its face: Co on Co(0001); the element that it takes: F; its other ligands, which are O atoms: 0; the atoms of that element on the cell's terrace: 1)", "what_changes": "the atoms of that element that it already has", "about": "These values are gathered from the members' own records, and the series may have further members that aren't given here. A pair of members is compared in the methods that have both. The methods disagree on it if two put it in opposite orders, each by more than any stated margin, and it's otherwise too close to tell if one is within that margin. Signs are counted likewise. A percentage is null where the mean size is within the margin. Agreement between methods doesn't show that they're right.", "quantities": [{"quantity": "the barrier to the ligand's uptake, from the lowest earlier minimum, in eV", "methods_and_checks": ["Plane-wave PAW DFT on slabs in the DFT code, with no zero-point terms. A learned potential proposed the structures, r²SCAN+rVV10 converged them, and any other method is a single point on those. This sort of step hasn't been checked against measurements. In a related check of 14 measured bonds of H, O, Cl and I atoms to metals, r²SCAN+rVV10 overbound by a mean 12% (28% in the four with a halogen), where RPBE erred by 5%. The methods' agreement is therefore also counted without them. Each member's path starts from just one arrangement. So a difference of several tenths of an eV, or as much as a barrier itself, may only reflect the side from which the ligand comes, or a missed path."], "members": [{"member": "0", "note": "Its own record lists a doubt. The barrier counts from before a move of 4.3 Å to the path's start, whose own saddle wasn't located. Its path ends 0.32 eV above the lowest adsorbed product found.", "r²SCAN+rVV10": 0.33, "rev-vdW-DF2": 0.36, "RPBE": 0.33}, {"member": "1", "note": "Its own record lists a doubt. It counts from a form of the surface 0.19 eV below the prepared one. Its path ends 0.17 eV above the lowest adsorbed product found.", "r²SCAN+rVV10": 0.48, "rev-vdW-DF2": 0.4, "RPBE": 0.4}], "agreement": {"margin": 0.03, "rev-vdW-DF2 against r²SCAN+rVV10": {"on_each_member's_sign": {"agree": 2, "disagree": 0}, "on_each_pair's_order": {"agree": 1, "disagree": 0}, "mean_difference": -0.025, "mean_absolute_difference_as_percent_of_the_mean_size": 13.6, "mean_absolute_difference_in_changes_between_members_as_percent_of_their_mean_size": 73.3}, "RPBE against r²SCAN+rVV10": {"on_each_member's_sign": {"agree": 2, "disagree": 0}, "on_each_pair's_order": {"agree": 1, "disagree": 0}, "mean_difference": -0.04, "mean_absolute_difference_as_percent_of_the_mean_size": 9.9, "mean_absolute_difference_in_changes_between_members_as_percent_of_their_mean_size": 53.3}}}, {"quantity": "the reaction energy of the ligand's uptake, to the lowest adsorbed product found, in eV", "methods_and_checks": ["Plane-wave PAW DFT on slabs in the DFT code, with no zero-point terms. A learned potential proposed the structures, r²SCAN+rVV10 converged them, and any other method is a single point on those. This sort of step hasn't been checked against measurements. In a related check of 14 measured bonds of H, O, Cl and I atoms to metals, r²SCAN+rVV10 overbound by a mean 12% (28% in the four with a halogen), where RPBE erred by 5%. The methods' agreement is therefore also counted without them."], "members": [{"member": "0", "note": "Its own record lists a doubt.", "r²SCAN+rVV10": -0.25, "rev-vdW-DF2": -0.3, "RPBE": -0.61}, {"member": "1", "note": "Its own record lists a doubt. It counts from a form of the surface 0.19 eV below the prepared one.", "r²SCAN+rVV10": 0.29, "rev-vdW-DF2": -0.04, "RPBE": 0.09}], "agreement": {"margin": 0.03, "rev-vdW-DF2 against r²SCAN+rVV10": {"on_each_member's_sign": {"agree": 1, "disagree": 1}, "on_each_pair's_order": {"agree": 1, "disagree": 0}, "mean_difference": -0.19, "mean_absolute_difference_as_percent_of_the_mean_size": 70.4, "mean_absolute_difference_in_changes_between_members_as_percent_of_their_mean_size": 51.9}, "RPBE against r²SCAN+rVV10": {"on_each_member's_sign": {"agree": 2, "disagree": 0}, "on_each_pair's_order": {"agree": 1, "disagree": 0}, "mean_difference": -0.28, "mean_absolute_difference_as_percent_of_the_mean_size": 103.7, "mean_absolute_difference_in_changes_between_members_as_percent_of_their_mean_size": 29.6}}}, {"quantity": "the desorption energy of the lowest adsorbed product found, in eV", "methods_and_checks": ["Plane-wave PAW DFT on slabs in the DFT code, with no zero-point terms. A learned potential proposed the structures, r²SCAN+rVV10 converged them, and any other method is a single point on those. This sort of step hasn't been checked against measurements. In a related check of 14 measured bonds of H, O, Cl and I atoms to metals, r²SCAN+rVV10 overbound by a mean 12% (28% in the four with a halogen), where RPBE erred by 5%. The methods' agreement is therefore also counted without them."], "members": [{"member": "0", "note": "Its own record lists a doubt.", "r²SCAN+rVV10": 4.03, "rev-vdW-DF2": 3.88, "RPBE": 3.26}, {"member": "1", "note": "Its own record lists a doubt.", "r²SCAN+rVV10": 2.69, "rev-vdW-DF2": 2.68, "RPBE": 1.68}], "agreement": {"margin": 0.03, "all methods but RPBE": {"on_each_member's_sign": {"agree": 2, "disagree": 0}, "on_each_pair's_order": {"agree": 1, "disagree": 0}}, "all methods": {"on_each_member's_sign": {"agree": 2, "disagree": 0}, "on_each_pair's_order": {"agree": 1, "disagree": 0}}, "rev-vdW-DF2 against r²SCAN+rVV10": {"on_each_member's_sign": {"agree": 2, "disagree": 0}, "on_each_pair's_order": {"agree": 1, "disagree": 0}, "mean_difference": -0.08, "mean_absolute_difference_as_percent_of_the_mean_size": 2.4, "mean_absolute_difference_in_changes_between_members_as_percent_of_their_mean_size": 10.4}, "RPBE against r²SCAN+rVV10": {"on_each_member's_sign": {"agree": 2, "disagree": 0}, "on_each_pair's_order": {"agree": 1, "disagree": 0}, "mean_difference": -0.89, "mean_absolute_difference_as_percent_of_the_mean_size": 26.5, "mean_absolute_difference_in_changes_between_members_as_percent_of_their_mean_size": 17.9}}}, {"quantity": "the reaction energy, to the product in the gas, in eV", "methods_and_checks": ["Plane-wave PAW DFT on slabs in the DFT code, with no zero-point terms. A learned potential proposed the structures, r²SCAN+rVV10 converged them, and any other method is a single point on those. This sort of step hasn't been checked against measurements. In a related check of 14 measured bonds of H, O, Cl and I atoms to metals, r²SCAN+rVV10 overbound by a mean 12% (28% in the four with a halogen), where RPBE erred by 5%. The methods' agreement is therefore also counted without them."], "members": [{"member": "0", "note": "Its own record lists a doubt.", "r²SCAN+rVV10": 3.78, "rev-vdW-DF2": 3.58, "RPBE": 2.66}, {"member": "1", "note": "Its own record lists a doubt. It counts from a form of the surface 0.19 eV below the prepared one.", "r²SCAN+rVV10": 2.98, "rev-vdW-DF2": 2.64, "RPBE": 1.78}], "agreement": {"margin": 0.03, "all methods but RPBE": {"on_each_member's_sign": {"agree": 2, "disagree": 0}, "on_each_pair's_order": {"agree": 1, "disagree": 0}}, "all methods": {"on_each_member's_sign": {"agree": 2, "disagree": 0}, "on_each_pair's_order": {"agree": 1, "disagree": 0}}, "rev-vdW-DF2 against r²SCAN+rVV10": {"on_each_member's_sign": {"agree": 2, "disagree": 0}, "on_each_pair's_order": {"agree": 1, "disagree": 0}, "mean_difference": -0.27, "mean_absolute_difference_as_percent_of_the_mean_size": 8.0, "mean_absolute_difference_in_changes_between_members_as_percent_of_their_mean_size": 17.5}, "RPBE against r²SCAN+rVV10": {"on_each_member's_sign": {"agree": 2, "disagree": 0}, "on_each_pair's_order": {"agree": 1, "disagree": 0}, "mean_difference": -1.16, "mean_absolute_difference_as_percent_of_the_mean_size": 34.3, "mean_absolute_difference_in_changes_between_members_as_percent_of_their_mean_size": 10.0}}}]}